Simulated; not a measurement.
{"formula": "CuCdF5", "space_group": "P-1", "property": "Bader charges", "method": {"name": "r²SCAN, with Bader's analysis of the density", "program": "our DFT code", "known_error": "In our tests on over 100 crystals, our DFT code's and VASP's mean charges of an element differed by 0.01 e in the median, and by about 0.3 e at most, in perchlorates, where our DFT code's match a calculation with all the electrons."}, "notes": ["A Bader charge is not an oxidation state: in a salt it's usually smaller, and in an alloy it also counts how the atoms share the space.", "Our own script averages the atoms' charges, and gives any maximum of the density on a bond between two like atoms of a non-metal or metalloid to those atoms.", "The remaining notes are on the crystal's structure and ground state.", "r²SCAN can choose the wrong magnetic order, or give one to a crystal that really has none."], "caution": "The crystal's structure or ground state is in some doubt; see the notes after the results.", "values": {"mean_charges_e": {"Cu": 1.78, "Cd": 1.58, "F": -0.67}, "mean_basin_volumes_Å3": {"Cu": 7.0, "Cd": 14.0, "F": 14.2}}, "structure": {"cell": {"a": 5.342, "b": 5.387, "c": 7.428, "alpha": 69.84, "beta": 69.48, "gamma": 71.9}, "sites": [["Cu", "1a", 0, 0, 0], ["Cu", "1b", 0, 0, 0.5], ["Cd", "2i", 0.4566, 0.5416, 0.2495], ["F", "2i", 0.0763, 0.9466, 0.2439], ["F", "2i", 0.2441, 0.6575, 0.9969], ["F", "2i", 0.264, 0.676, 0.5451], ["F", "2i", 0.2692, 0.1992, 0.3988], ["F", "2i", 0.2993, 0.1582, 0.8651]], "relaxed_in": "r²SCAN", "starting_structure": "a calculated one, made by putting other elements into a structure from the Materials Project or the Crystallography Open Database and relaxing it with the learned potential PET-OMat"}, "ground_state": {"method": "r²SCAN", "program": "our DFT code", "energy_above_hull_meV_per_atom": 18, "magnetic_order": "antiferromagnetic"}, "notes_on_the_results": {"notes": ["The remaining notes are on the crystal's structure and ground state.", "The crystal's relaxation began in space group C2/c with 14 atoms in the primitive cell, and didn't keep that symmetry.", "Without a U, the gap in r²SCAN of a compound with moments on an open d shell can be several times too narrow."]}, "run_times": {"this_property": ["Our DFT code, r²SCAN single point with Bader charges (28 atoms, 120 k-points, spin-polarised): 64 s on 16 vCPUs (AMD EPYC)."]}}